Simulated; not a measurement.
{"formula": "Ag2BeSnS4", "space_group": "I-4", "property": "infrared spectrum", "method": {"name": "r²SCAN, from the harmonic vibrations at Γ and the Born charges", "program": "dft", "known_error": "In our tests of r²SCAN on 200 measured infrared and Raman lines of 41 crystals, half of the frequencies were within 1.6% and nine in ten within 7%, soft ones worst, but no intensity was compared with a measurement."}, "notes": ["By symmetry, the optical modes are 3A, seen in Raman spectra alone; and 6B + 6E, seen in both Raman and infrared spectra.", "The lines are at their harmonic, transverse frequencies. Stability away from Γ wasn't calculated. Only some are described one by one, mostly the strongest. Intensities are areas, averaged over directions and for a mole of the formula as it's written. A relative one has the largest as 100. Brackets give the direction of the field that is absorbed. Only the main shares of the kinetic energy are given. A line with no motion named may still stretch bonds.", "The values leave out spin–orbit coupling.", "The remaining notes are on the crystal's structure and ground state.", "r²SCAN puts Cu's and Ag's filled d levels too high, so such a compound's gap is typically 0.6 to 1.1 eV too narrow, and can close."], "values": {"infrared_active_lines": 12, "strongest_line_cm-1": 504, "its_intensity_km_per_mol": 1173, "total_intensity_km_per_mol": 2809, "highest_polar_longitudinal_frequency_cm-1": 532, "lines": [{"frequency_cm-1": 36, "symmetry": "E (⊥ c)", "relative_intensity": 0, "raman_active": true, "kinetic_energy": "Ag 82%"}, {"frequency_cm-1": 186, "symmetry": "E (⊥ c)", "relative_intensity": 23, "raman_active": true, "kinetic_energy": "S 65%", "motion": "stretches Ag–S"}, {"frequency_cm-1": 196, "symmetry": "B (∥ c)", "relative_intensity": 19, "raman_active": true, "kinetic_energy": "S 73%, Sn 18%", "motion": "stretches Ag–S"}, {"frequency_cm-1": 224, "symmetry": "E (⊥ c)", "relative_intensity": 3, "raman_active": true, "kinetic_energy": "S 85%", "motion": "stretches Ag–S"}, {"frequency_cm-1": 344, "symmetry": "E (⊥ c)", "relative_intensity": 33, "raman_active": true, "kinetic_energy": "S 83%, Sn 17%", "motion": "stretches Sn–S"}, {"frequency_cm-1": 347, "symmetry": "B (∥ c)", "relative_intensity": 10, "raman_active": true, "kinetic_energy": "S 82%, Sn 17%", "motion": "bends BeS₄ groups"}, {"frequency_cm-1": 471, "symmetry": "B (∥ c)", "relative_intensity": 49, "raman_active": true, "kinetic_energy": "Be 85%", "motion": "stretches Be–S antisymmetrically"}, {"frequency_cm-1": 504, "symmetry": "E (⊥ c)", "relative_intensity": 100, "raman_active": true, "kinetic_energy": "Be 86%", "motion": "stretches Be–S antisymmetrically"}], "all_absorbing_lines_cm-1": [36, 56, 66, 97, 186, 196, 224, 258, 344, 347, 471, 504], "their_relative_intensities": [0, 0, 0, 1, 23, 19, 3, 0, 33, 10, 49, 100]}, "structure": {"cell": {"a": 5.734, "c": 10.321}, "sites": [["Ag", "2a", 0, 0, 0], ["Ag", "2c", 0, 0.5, 0.25], ["Be", "2b", 0, 0, 0.5], ["Sn", "2d", 0, 0.5, 0.75], ["S", "8g", 0.2079, 0.2273, 0.6133]], "relaxed_in": "r²SCAN", "starting_structure": "a calculated one from the Alexandria database"}, "ground_state": {"method": "r²SCAN", "program": "dft", "energy_above_hull_meV_per_atom": 2, "magnetic_order": "none"}, "notes_on_the_results": {"notes": ["The Born charges, as means over directions and each element's atoms, are 1.06 for Ag, 1.88 for Be, 3.25 for Sn and −1.81 for S."]}, "run_times": {"this_property": ["r²SCAN DFPT Γ-point phonons, permittivity and Born charges with their ground state (8 atoms, 128 k-points, 128-point k-mesh for the field's response in a reduced basis): 2.2 min on 16 vCPUs (AMD EPYC)."]}}